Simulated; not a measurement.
{"what": "The passage of one Pb atom through monolayer 1H-TaS₂ with two S vacancies, one in each face and as close as they can be.", "series": ["Metals through monolayer 1H-TaS₂ with two S vacancies, one in each face and as close as they can be (the metal changes)", "Pb through openings in monolayer 1H-TaS₂ (the opening changes)", "Pb through sheets with two chalcogen vacancies, one in each face and as close as they can be (the sheet changes)"], "method": "Plane-wave PAW DFT in our DFT code, with a smooth cutoff about 330 eV, Gaussian smearing of 0.1 eV, a dipole correction and a search for lower electronic states at each minimum and top. Structures, and every value that names no other method, are from rev-vdW-DF2 on a shifted 2×2 k-mesh, at its own lattice constant. The values of r²SCAN+rVV10, RPBE are single points at those structures, and not their own minima or saddles. RPBE has no dispersion. In our tests r²SCAN+rVV10 made cells of this sheet magnetic with no guest, which is probably false and makes that method's values noisy. Each value under energies includes the change that rev-vdW-DF2 gave on a shifted 4×4 k-mesh. The periodic cell is neutral, with one guest, and the sheet free-standing, with no substrate, metal film or field. Energies are static, with no zero-point or thermal terms, and with collinear spin and no spin–orbit coupling.", "search": "The learned potential PET-MAD-S 1.6 proposed the structures: it dropped the atom on up to ten spots of each face (or of one, where they're alike) and put it at 16 random places in the sheet, all within 2.5 Å of the defect's middle, and relaxed 12 ways through, of which 3 had their minima relaxed in DFT. The minima and tops given here were then relaxed in rev-vdW-DF2, with every atom free and the cell fixed, the tops by a climbing elastic band. The atom was also dropped into the widest channel in rev-vdW-DF2 itself. The path is the lowest over all those hops, which may be joined through copies by symmetry. Hops that looked far lower than the highest weren't climbed. No path was tried on which the atom stays behind in place of one of the sheet's, so a lower route may exist.", "lab_check": "The barriers are unchecked, as we found no measured one for a metal's passage through a known opening. Against related measurements, mostly on supported sheets or bulk crystals, r²SCAN+rVV10 missed two of our marks. Taking a top under the free atom's energy plus 0.3 eV as passable, it gave 4 of 5 reported outcomes (3 of them inferred with DFT's help), but not the only one that was blocked, Au at bilayer silica. For K on graphene it gave a binding 46% (0.46 eV) stronger, and a height just over 7% lower, than those on graphite, against marks of 25% and 7%. It met our marks on 6 bond lengths in graphene's holes (1.2% off on average; 4 are EXAFS fits of N-doped carbon powders) and on adatoms' sites and magnetism (5 of 6 right, but not Co's site).", "known_errors": "The search can miss a lower path or minimum. A second one, with other random starts and twice the effort, moved 5 of 58 random cases' barriers by over 0.1 eV: one down by 0.4 eV (53%), and four up by 8 to 14%. Another learned potential led DFT to a barrier over 0.1 eV lower in 2 of 27 (by 4 to 5%), and to such a deeper minimum in 1 of 28 (by 7% of its binding). Cells about twice as large moved 10 barriers by 0.05 eV on average (1.5% of their mean, but 45% of the smallest), and their binding energies by up to 7%, though the cases that depend most on the k-mesh weren't among them. In 4 cases VASP, on the same structures, differed by up to 0.02 eV in the barrier (at most 8%) and up to 0.13 eV in the binding energy (29% of that one).", "definitions": "A minimum counts if the guest has pulled none of the sheet's atoms from its place and lies within 3.3 Å of the defect's axis, or else only where no other was found. A landing is the lowest such one that an atom dropped from that side relaxed into, which can lie within the sheet, or at which the proposed paths stopped at over 2.1 Å from the middle on that side, if the way from there has the same top. A barrier is the path's top over that landing, so it leaves out the energy to get away again afterwards. The binding energy is the free atom's and the empty sheet's, less that of the deepest minimum that counts, which needn't lie on the path. A height is over the sheet's middle plane, as that lies about the atom. The solid metal is fcc Pb.", "empty_sheet": {"cell": "Ta16S30", "unstrained_lattice_constant_A": 3.325, "faces_are_alike": true, "widest_straight_channel_radius_to_the_nuclei_A": 1.89, "cell_moment_muB": {"rev-vdW-DF2": 0.0, "r²SCAN+rVV10": 0.42, "RPBE": 0.0}, "work_function_of_the_upper_face_eV": 5.96, "about": "This is the lowest form that was found from starts near the plain cut. One whose atoms have hopped to other sites could be lower.", "largest_move_as_the_opening_relaxed_A": 0.08}, "free_atom_moment_muB": {"rev-vdW-DF2": 2.0, "r²SCAN+rVV10": 2.0, "RPBE": 2.0}, "energies": {"barrier_from_above_eV": {"rev-vdW-DF2": 2.79, "r²SCAN+rVV10": 2.73, "RPBE": 2.98}, "binding_energy_eV": {"rev-vdW-DF2": 3.96, "r²SCAN+rVV10": 3.89, "RPBE": 3.14}, "top_over_the_free_atom_eV": {"rev-vdW-DF2": -1.17, "r²SCAN+rVV10": -1.15, "RPBE": -0.16}, "deepest_minimum_over_the_solid_metal_eV": {"rev-vdW-DF2": -0.81}, "top_over_the_solid_metal_eV": {"rev-vdW-DF2": 1.98}, "deepest_minimum_over_an_adatom_on_the_perfect_sheet_eV": {"rev-vdW-DF2": -0.17, "r²SCAN+rVV10": -0.48, "RPBE": -0.14}, "top_over_an_adatom_on_the_perfect_sheet_eV": {"rev-vdW-DF2": 2.62, "r²SCAN+rVV10": 2.25, "RPBE": 2.84}}, "agreement": {"barrier_from_above": "The 3 functionals span 0.25 eV (9% of rev-vdW-DF2's value), and agree on the sign.", "binding_energy": "The 3 functionals span 0.82 eV (21% of rev-vdW-DF2's value), and agree on the sign.", "top_over_the_free_atom": "The 3 functionals span 1.01 eV (86% of rev-vdW-DF2's value), and agree on the sign."}, "rates": {"about": "log₁₀ of the passages a second of an atom at the upper landing, by Arrhenius's law with an assumed, and not calculated, attempt frequency of 10¹³ per second. It leaves out getting away on the far side, and the atom's leaving by easier ways.", "at_100_C": {"rev-vdW-DF2": -24.7, "r²SCAN+rVV10": -23.9, "RPBE": -27.2, "spread_in_decades": 3.4}, "at_400_C": {"rev-vdW-DF2": -7.9, "r²SCAN+rVV10": -7.4, "RPBE": -9.3, "spread_in_decades": 1.9}}, "landing_from_above": {"height_A": 2.73, "nearest_neighbours_A": {"S": [2.96, 3.0], "Ta": [3.19, 3.23]}, "guest_hirshfeld_moment_muB": 0.0, "guest_bader_charge_e": 0.62, "largest_move_of_a_sheet_atom_A": 0.21, "cell_moment_muB": {"rev-vdW-DF2": 0.0, "r²SCAN+rVV10": 0.22, "RPBE": 0.57}, "work_function_of_the_upper_face_eV": 5.57}, "top_of_the_path": {"height_A": -0.05, "nearest_neighbours_A": {"Ta": [2.76, 2.78, 3.08, 3.17]}, "guest_hirshfeld_moment_muB": 0.0, "guest_bader_charge_e": 0.04, "sheet_bonds_opened": ["S–Ta from 2.42 to 3.53 Å", "S–Ta from 2.50 to 4.47 Å"], "sheet_bonds_made": ["S–Ta from 4.08 to 2.42 Å"], "largest_move_of_a_sheet_atom_A": 1.88, "cell_moment_muB": {"rev-vdW-DF2": 0.0, "r²SCAN+rVV10": 0.0, "RPBE": 0.0}, "work_function_of_the_upper_face_eV": 5.66, "energy_of_bending_the_sheet_alone_eV": 2.72}, "lower_minimum_with_an_atom_of_the_sheet_out_of_its_place": {"under_the_deepest_that_counts_eV": 0.4, "height_A": -2.73, "from_the_axis_A": 0.54, "nearest_neighbours_A": {"S": [2.9, 2.96], "Ta": [3.1]}, "sheet_bonds_opened": ["S–Ta from 2.50 to 5.68 Å", "S–Ta from 2.48 to 4.34 Å"], "sheet_bonds_made": ["S–Ta from 4.07 to 2.46 Å", "S–Ta from 5.21 to 2.47 Å"]}, "path": {"about": "From above to below, in rev-vdW-DF2, without the finer mesh. Energies count from the landing from above, and the images' include the smearing's entropy.", "steps": [{"minimum_eV": 0.0, "height_A": 2.73, "nearest_neighbours_A": {"S": [2.96, 3.0], "Ta": [3.19, 3.23]}}, {"hop": "climbed", "top_eV": 2.79, "images_height_A": [2.73, 2.67, 2.42, 1.02, -0.05, -1.44, -2.38, -2.55, -2.73], "images_eV": [0.0, 1.33, 2.0, 2.71, 2.83, 2.59, 1.92, 0.97, -0.38], "images_cell_moment_muB": [0, 0, 0, 0, 0, 0, 0, 0, 0]}, {"minimum_eV": -0.4, "height_A": -2.73, "nearest_neighbours_A": {"S": [2.9, 2.96], "Ta": [3.1]}}, {"hop": "climbed", "top_eV": 0.72, "images_height_A": [-2.73, -2.71, -2.68, -2.67, -2.67, -2.71, -2.73, -2.73, -2.73], "images_eV": [-0.38, -0.37, -0.24, 0.36, 0.74, 0.64, 0.63, 0.11, 0.0], "images_cell_moment_muB": [0, 0, 0, 0, 0, 0, 0, 0, 0]}, {"minimum_eV": 0.0, "height_A": -2.73, "nearest_neighbours_A": {"S": [2.96, 3.0], "Ta": [3.19, 3.23]}}], "crosses_this_far_from_the_axis_A": 1.0, "higher_paths_tops_eV": [2.85, 3.1]}, "structures": {"about": "Cartesian positions in Å, from rev-vdW-DF2, of the guest and of 24 of the sheet's atoms about its way.", "cell": [[13.302, 0.0, 0.0], [-6.651, 11.52, 0.0], [0.0, 0.0, 17.0]], "empty": ["Ta -1.70 0.98 0.00", "Ta -3.27 3.82 0.00", "S -1.63 2.81 1.59", "S -1.63 2.81 -1.59", "Ta 0.00 -1.87 0.00", "S 1.60 -2.83 1.56", "S 1.60 -2.83 -1.56", "Ta 1.62 0.94 0.00", "S 3.25 0.03 1.56", "S 3.25 0.03 -1.56", "Ta -0.02 3.83 0.00", "S 1.65 2.81 1.55", "S 1.65 2.81 -1.55", "Ta 3.28 -1.90 0.00", "Ta 4.99 0.97 0.00", "Ta 3.32 3.88 0.00", "Ta -4.94 0.92 0.00", "S -3.25 0.01 1.59", "S -3.25 0.01 -1.59", "S -4.98 2.88 1.53", "S -4.98 2.88 -1.53", "Ta -3.33 -1.90 0.00", "S -1.61 -2.83 1.55", "S -1.61 -2.83 -1.55"], "landing_from_above": ["Pb -0.05 0.54 2.69", "Ta -1.55 0.90 -0.11", "Ta -3.33 3.88 0.01", "S -1.60 2.78 1.53", "S -1.66 2.84 -1.58", "Ta 0.00 -1.78 -0.04", "S 1.60 -2.79 1.54", "S 1.60 -2.83 -1.55", "Ta 1.55 0.90 -0.09", "S 3.19 0.02 1.54", "S 3.26 0.01 -1.57", "Ta 0.00 3.82 -0.04", "S 1.59 2.78 1.55", "S 1.66 2.83 -1.57", "Ta 3.32 -1.91 -0.01", "Ta 5.00 0.92 0.02", "Ta 3.32 3.87 0.02", "Ta -4.99 0.94 0.01", "S -3.19 0.02 1.54", "S -3.28 0.02 -1.58", "S -4.96 2.86 1.58", "S -4.98 2.87 -1.53", "Ta -3.30 -1.90 -0.01", "S -1.60 -2.79 1.55", "S -1.60 -2.84 -1.55"], "top_of_the_path": ["Pb -0.63 0.73 0.18", "Ta -3.21 1.05 1.12", "Ta -3.23 3.99 -0.18", "S -1.75 2.98 1.67", "S -1.61 2.75 -1.53", "Ta 0.13 -2.25 0.07", "S 1.80 -2.88 1.64", "S 1.68 -2.83 -1.64", "Ta 2.09 1.20 -0.11", "S 3.43 0.00 1.50", "S 3.31 -0.05 -1.73", "Ta 0.04 3.82 0.02", "S 1.75 2.92 1.60", "S 1.70 2.97 -1.68", "Ta 3.40 -1.92 -0.06", "Ta 5.00 1.06 -0.18", "Ta 3.39 3.83 -0.05", "Ta -5.43 1.23 -0.81", "S -3.22 -0.61 2.62", "S -3.47 -0.06 -1.00", "S -4.92 2.75 1.23", "S -4.93 3.17 -1.98", "Ta -3.31 -2.05 0.44", "S -1.49 -2.98 1.77", "S -1.71 -2.68 -1.41"]}, "run_times": ["relaxation with rev-vdW-DF2 in our DFT code (3 atoms): 9 s on 8 vCPUs (AMD EPYC).", "starting structures, relaxed by the learned potential PET-MAD-S 1.6 (46 atoms): 27 s on 4 vCPUs (AMD EPYC).", "rev-vdW-DF2 relaxations in our DFT code, with searches for lower electronic states, 18 runs (46 to 47 atoms): 79 to 619 s each on 16 vCPUs (AMD EPYC, Intel Xeon).", "a search for resting places and paths, by the learned potential PET-MAD-S 1.6 (47 atoms): 535 s on 8 vCPUs (Intel Xeon).", "rev-vdW-DF2 climbing elastic band in our DFT code, with a search for lower electronic states at its top, 4 runs (47 atoms): 401 to 543 s each on 16 vCPUs (AMD EPYC, Intel Xeon).", "single points in our DFT code, with searches for lower electronic states, by rev-vdW-DF2, r²SCAN+rVV10, RPBE, 4 runs (1 to 47 atoms): 128 to 1,710 s each on 16 vCPUs (AMD EPYC, Intel Xeon).", "single points in our DFT code, with searches for lower electronic states, by rev-vdW-DF2 (46 atoms): 62 s on 16 vCPUs (AMD EPYC).", "rev-vdW-DF2 relaxation of the solid metal in our DFT code (1 atoms): 15 s on 8 vCPUs (AMD EPYC)."]}